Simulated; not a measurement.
{"material": "amorphous SiO₂/largely crystalline HfO₂ with an oxide layer of 50% Be and 50% Ga", "family": "dipole layers between amorphous silica and largely crystalline hafnia", "design": {"dopant": "Be", "codopant": "Ga", "share": 50}, "added_cations_1e14_per_cm2": {"Be": 3.63, "Ga": 3.63}, "method": "Learned potentials made this structure. NEP89 quenched the two films, and PET-MAD relaxed them, and then, with every mass set to 25 u, melted the middle of the stack at 5000 K, held it at 3200 K for 4.5 ps, cooled it to 1400 K in 9 ps and then to 100 K, and relaxed it. r²SCAN at 500 eV (PAW, Γ point, dipole correction) then relaxed it for up to 12 steps, towards 0.12 eV/Å. Atoms tagged 0 stayed where the potentials put them, and those tagged 2 moved as one body. The undoped stacks' and crystalline oxides' values were calculated beforehand in the DFT code, with the same PAW files. A threshold shift is the vacuum step of a blank, which is the same stack with a layer of HfO₂, less this stack's.", "check_against_measurements": "This method missed its check: for six elements, differences between mean shifts were 0.32 V off, where 0.25 was allowed and predicting no change gives 0.44. That supports a large change's direction, and not its size. The other quantities are unchecked. No measured shift was compared for Be. No measured shift was compared for Ga.", "limits": "There is no silicon channel, gate metal or fixed charge, and the layer was put at the interface by hand. The potentials have no explicit long-range electrostatics. PET-MAD's energies favour large dipoles more than r²SCAN's do, so it probably exaggerates differences between layers. The slab's free faces can set its gap. The melt's height is fixed by an assumed volume for each oxide, which the added thickness mostly repeats.", "note": "This is one small glass. Its step scatters from glass to glass by 0.6 to 1.2 V, depending on the layer, so only the mean of many is a prediction. A state's shares are as the DFT code divides it among the atoms, and another division would give other shares.", "zero_of_the_shifts": "The blank only adds HfO₂ to HfO₂, which should shift nothing, yet its vacuum step lies 0.26 ± 0.05 V from that of the stack with no layer, for an unknown cause. So the zero of these shifts is unsure by about that much, and those from the blank were mostly more negative than the measured ones.", "threshold_shift_of_all_cells_V": {"mean": 0.03, "standard_error": 0.076, "cells": 126, "mean_from_the_stack_with_no_layer": 0.293}, "r2SCAN": {"vacuum_step_hafnia_less_silica_eV": -1.326, "slab_gap_eV": 3.375, "highest_filled_state_shares": {"O": 0.96, "Si": 0.0, "Hf": 0.04, "Ga": 0.0, "Be": 0.0}, "lowest_empty_state_shares": {"O": 0.53, "Si": 0.01, "Hf": 0.1, "Ga": 0.34, "Be": 0.02}, "threshold_shift_V": -0.089, "largest_force_left_eV_per_angstrom": 0.88, "dopants": {"Be": {"effective_coordination_number": 3.43, "oxygen_bond_angstrom": 1.62, "share_of_its_oxygens_on_Si": 0.36, "share_of_its_oxygens_on_Hf": 0.45}, "Ga": {"effective_coordination_number": 3.86, "oxygen_bond_angstrom": 1.868, "share_of_its_oxygens_on_Si": 0.18, "share_of_its_oxygens_on_Hf": 0.55}}, "Si_O_Si_bridges": 43, "oxygens_on_one_Si": 10, "O_O_bonds": 0}, "structure_from_the_learned_potentials": {"cell_angstrom": [10.5, 10.5, 28.0], "elements": "O O O O O Si Si O Si Si Si O Si Si O O O Si O Si Si O O Si Si Si O O O O O Si O O O O O O O O Si O O O Si O O O O O O O O Si O O O Si Si O Si Si Si O Si O Si O O O O O Hf O O O Hf O Hf O O O O O O O Hf O O O Hf Hf O O O O Hf O O O O O O Hf Hf O Hf O Hf O O Hf O O Hf Hf O O Hf O Hf O Hf O Hf O Hf O O Hf O Hf O O Hf O O O O O O O Hf Hf O O O O O Ga Be Ga O Be O Be O O Be O Ga Ga", "tags": "101011000000111100101101001100010011001110100001010111001011010010110110211222221212112212212221212111111112222111222112211211122212121221211211111111111111111111", "positions_angstrom": [[1.821, 9.044, 11.366], [6.463, 9.793, 5.221], [5.054, 9.28, 12.078], [7.145, 3.904, 5.602], [4.743, 6.454, 12.27], [10.467, 0.745, 9.033], [5.062, 9.721, 6.059], [4.737, 3.018, 6.145], [2.286, 0.317, 6.138], [1.471, 7.931, 7.407], [6.609, 5.971, 8.494], [3.157, 4.156, 7.875], [1.106, 5.721, 11.506], [9.648, 7.569, 12.868], [1.276, 8.126, 9.006], [0.988, 4.187, 12.036], [5.326, 6.929, 8.119], [5.747, 4.28, 6.336], [2.035, 6.565, 12.501], [3.699, 2.698, 7.334], [1.101, 9.393, 9.976], [6.465, 3.206, 10.24], [3.79, 0.089, 5.502], [7.385, 4.449, 10.719], [8.681, 3.822, 6.169], [6.807, 9.943, 8.488], [9.996, 9.934, 9.974], [2.238, 1.181, 17.618], [4.597, 8.189, 5.949], [6.177, 4.528, 7.887], [0.676, 4.201, 8.513], [5.761, 1.89, 9.592], [8.748, 3.639, 7.789], [8.982, 10.395, 5.282], [8.506, 8.649, 12.415], [6.821, 5.823, 10.063], [1.889, 9.407, 6.85], [8.011, 6.479, 7.773], [10.024, 2.136, 9.688], [6.99, 1.033, 8.938], [2.139, 4.314, 9.152], [4.516, 2.015, 8.553], [5.136, 1.162, 13.56], [9.978, 0.842, 7.498], [9.97, 1.032, 5.882], [5.452, 10.163, 7.598], [8.366, 7.775, 5.459], [2.416, 3.068, 10.148], [2.732, 6.909, 7.155], [1.546, 0.3, 9.246], [0.962, 0.732, 5.274], [1.186, 1.566, 12.016], [3.363, 3.019, 12.576], [1.892, 8.156, 12.735], [9.45, 2.54, 5.522], [2.49, 1.681, 7.012], [3.254, 8.426, 13.545], [7.912, 9.303, 5.8], [5.586, 0.309, 12.174], [6.997, 9.137, 9.87], [9.066, 6.73, 6.513], [4.688, 7.937, 12.896], [4.341, 6.862, 6.81], [4.889, 5.607, 5.905], [2.045, 2.939, 11.725], [9.337, 5.275, 5.832], [9.743, 3.603, 9.042], [5.102, 1.118, 10.883], [0.046, 7.358, 6.844], [1.946, 5.644, 10.092], [8.949, 4.32, 10.263], [7.828, 9.237, 7.433], [9.581, 9.408, 21.239], [5.38, 3.906, 16.977], [10.088, 2.841, 14.334], [0.194, 0.658, 20.96], [6.912, 7.657, 22.33], [5.761, 2.408, 22.77], [4.322, 2.406, 21.25], [2.953, 9.399, 22.712], [6.699, 9.789, 17.603], [0.509, 5.908, 22.775], [9.148, 0.493, 13.943], [5.762, 5.911, 22.77], [2.548, 2.96, 15.406], [2.478, 7.573, 17.859], [6.913, 4.158, 22.335], [2.952, 5.902, 22.723], [4.474, 9.719, 19.078], [0.194, 4.156, 20.963], [9.578, 2.408, 21.242], [0.612, 7.711, 18.694], [2.916, 0.656, 20.764], [5.441, 4.156, 20.954], [2.953, 2.398, 22.728], [1.325, 9.637, 18.648], [9.58, 5.908, 21.238], [9.488, 0.235, 16.723], [0.509, 2.405, 22.779], [4.965, 1.157, 16.803], [9.977, 2.398, 19.206], [4.78, 6.595, 16.162], [9.988, 7.635, 17.044], [0.284, 0.864, 18.238], [6.311, 4.027, 18.79], [4.067, 9.287, 16.084], [8.733, 6.072, 15.932], [5.443, 7.654, 20.944], [4.324, 5.904, 21.249], [2.919, 7.644, 20.764], [8.2, 2.412, 22.707], [3.715, 5.996, 17.65], [10.352, 5.878, 19.13], [9.509, 9.329, 19.072], [1.661, 7.653, 22.349], [1.66, 4.153, 22.355], [8.169, 4.158, 20.75], [6.955, 9.865, 14.849], [5.975, 5.419, 13.545], [8.169, 0.662, 20.75], [6.91, 0.658, 22.333], [2.575, 4.398, 17.681], [8.545, 9.104, 17.384], [8.2, 9.408, 22.7], [9.882, 4.162, 18.22], [10.424, 4.941, 16.336], [5.757, 8.315, 15.899], [2.917, 4.146, 20.771], [0.51, 9.406, 22.777], [4.326, 9.404, 21.241], [8.07, 4.775, 17.814], [1.662, 0.654, 22.351], [9.105, 6.726, 14.13], [0.197, 7.658, 20.955], [3.557, 2.746, 17.124], [5.761, 9.408, 22.763], [8.201, 5.912, 22.702], [7.493, 7.506, 16.623], [8.171, 7.656, 20.748], [7.184, 5.048, 15.193], [4.982, 5.709, 19.092], [5.439, 0.658, 20.948], [5.919, 0.8, 18.724], [3.125, 9.754, 17.727], [7.204, 0.116, 12.177], [7.25, 4.66, 12.304], [5.25, 3.72, 14.309], [7.26, 2.285, 15.549], [0.454, 8.42, 13.438], [0.854, 3.501, 15.534], [6.331, 3.727, 15.607], [9.025, 1.7, 15.529], [10.381, 2.497, 16.843], [4.432, 2.663, 13.52], [5.876, 7.608, 14.011], [7.678, 9.368, 11.203], [4.629, 2.466, 19.071], [10.183, 6.582, 11.638], [7.954, 10.003, 13.481], [7.2, 2.261, 18.653], [6.031, 0.914, 15.271], [10.317, 1.531, 13.08]]}, "structure_after_r2SCAN": {"cell_angstrom": [10.5, 10.5, 28.0], "elements": "O O O O O Si Si O Si Si Si O Si Si O O O Si O Si Si O O Si Si Si O O O O O Si O O O O O O O O Si O O O Si O O O O O O O O Si O O O Si Si O Si Si Si O Si O Si O O O O O Hf O O O Hf O Hf O O O O O O O Hf O O O Hf Hf O O O O Hf O O O O O O Hf Hf O Hf O Hf O O Hf O O Hf Hf O O Hf O Hf O Hf O Hf O Hf O O Hf O Hf O O Hf O O O O O O O Hf Hf O O O O O Ga Be Ga O Be O Be O O Be O Ga Ga", "tags": "101011000000111100101101001100010011001110100001010111001011010010110110211222221212112212212221212111111112222111222112211211122212121221211211111111111111111111", "positions_angstrom": [[1.936, 9.065, 11.318], [6.463, 9.793, 5.221], [5.041, 9.238, 11.974], [7.145, 3.904, 5.602], [4.716, 6.362, 12.369], [10.501, 0.763, 9.025], [5.062, 9.721, 6.059], [4.737, 3.018, 6.145], [2.286, 0.317, 6.138], [1.471, 7.931, 7.407], [6.609, 5.971, 8.494], [3.157, 4.156, 7.875], [1.156, 5.736, 11.447], [9.744, 7.566, 12.777], [1.288, 8.142, 9.001], [1.026, 4.198, 11.963], [5.326, 6.929, 8.119], [5.747, 4.28, 6.336], [2.066, 6.57, 12.47], [3.699, 2.698, 7.334], [1.164, 9.423, 9.955], [6.459, 3.211, 10.234], [3.79, 0.089, 5.502], [7.366, 4.455, 10.739], [8.681, 3.822, 6.169], [6.807, 9.943, 8.488], [10.061, 9.968, 10.001], [2.616, 0.906, 17.544], [4.597, 8.189, 5.949], [6.177, 4.528, 7.887], [0.676, 4.201, 8.513], [5.756, 1.892, 9.602], [8.748, 3.639, 7.789], [8.982, 10.395, 5.282], [8.575, 8.617, 12.339], [6.816, 5.828, 10.062], [1.889, 9.407, 6.85], [8.011, 6.479, 7.773], [10.046, 2.147, 9.687], [6.986, 1.026, 8.95], [2.152, 4.335, 9.135], [4.516, 2.015, 8.553], [5.154, 1.029, 13.597], [9.978, 0.842, 7.498], [9.97, 1.032, 5.882], [5.452, 10.163, 7.598], [8.366, 7.775, 5.459], [2.534, 3.132, 10.141], [2.732, 6.909, 7.155], [1.586, 0.321, 9.195], [0.962, 0.732, 5.274], [1.34, 1.544, 11.843], [3.371, 3.059, 12.673], [1.978, 8.167, 12.685], [9.45, 2.54, 5.522], [2.49, 1.681, 7.012], [3.327, 8.407, 13.533], [7.912, 9.303, 5.8], [5.575, 0.272, 12.165], [6.991, 9.098, 9.841], [9.066, 6.73, 6.513], [4.755, 7.902, 12.845], [4.341, 6.862, 6.81], [4.889, 5.607, 5.905], [2.14, 2.977, 11.701], [9.337, 5.275, 5.832], [9.736, 3.616, 9.051], [5.105, 1.112, 10.888], [0.046, 7.358, 6.844], [1.991, 5.686, 10.038], [8.932, 4.317, 10.27], [7.828, 9.237, 7.433], [9.918, 9.209, 21.059], [5.697, 3.77, 16.921], [10.479, 2.613, 14.265], [0.53, 0.459, 20.78], [7.249, 7.458, 22.15], [6.098, 2.209, 22.589], [4.658, 2.207, 21.07], [3.29, 9.2, 22.532], [7.111, 9.577, 17.499], [0.845, 5.709, 22.595], [9.293, 0.421, 13.749], [6.098, 5.712, 22.589], [3.06, 2.545, 15.172], [2.93, 7.216, 17.658], [7.25, 3.96, 22.155], [3.288, 5.704, 22.543], [4.84, 9.498, 18.93], [0.531, 3.957, 20.783], [9.915, 2.209, 21.062], [1.109, 7.384, 18.51], [3.252, 0.457, 20.584], [5.778, 3.957, 20.773], [3.289, 2.199, 22.548], [1.676, 9.321, 18.468], [9.916, 5.709, 21.058], [9.85, 0.054, 16.532], [0.846, 2.206, 22.599], [5.337, 0.944, 16.698], [10.277, 2.173, 19.028], [5.206, 6.321, 15.752], [10.386, 7.411, 16.943], [0.61, 0.596, 18.142], [6.724, 3.871, 18.684], [4.459, 9.002, 15.995], [9.046, 5.826, 15.778], [5.779, 7.455, 20.764], [4.661, 5.705, 21.069], [3.255, 7.445, 20.584], [8.537, 2.213, 22.527], [4.2, 5.653, 17.297], [10.731, 5.632, 18.971], [9.829, 9.322, 18.899], [1.998, 7.454, 22.169], [1.996, 3.954, 22.175], [8.506, 3.959, 20.57], [7.257, 9.768, 14.776], [5.95, 5.34, 13.649], [8.505, 0.463, 20.57], [7.246, 0.46, 22.153], [2.901, 4.151, 17.336], [8.957, 8.896, 17.218], [8.537, 9.21, 22.52], [10.301, 3.93, 18.022], [10.787, 4.684, 16.133], [6.188, 8.188, 15.724], [3.253, 3.947, 20.591], [0.847, 9.207, 22.596], [4.662, 9.205, 21.061], [8.471, 4.555, 17.673], [1.998, 0.455, 22.171], [9.308, 6.676, 14.043], [0.534, 7.46, 20.775], [3.931, 2.435, 17.116], [6.098, 9.209, 22.583], [8.538, 5.713, 22.522], [7.851, 7.291, 16.5], [8.508, 7.457, 20.568], [7.473, 4.862, 15.081], [5.301, 5.522, 18.891], [5.776, 0.459, 20.768], [6.315, 0.563, 18.59], [3.489, 9.48, 17.595], [7.202, 0.05, 12.149], [7.228, 4.665, 12.318], [5.375, 3.578, 14.384], [7.568, 2.146, 15.44], [0.524, 8.465, 13.343], [1.334, 3.212, 15.406], [6.62, 3.566, 15.5], [9.335, 1.517, 15.393], [10.909, 2.251, 16.742], [4.097, 2.649, 13.94], [6.088, 7.675, 13.798], [7.665, 9.321, 11.167], [4.944, 2.231, 18.936], [10.252, 6.613, 11.526], [8.089, 9.93, 13.355], [7.515, 2.087, 18.537], [6.293, 0.826, 15.086], [10.483, 1.403, 12.894]]}, "run_times": ["melt and quench of 2 cells with the learned potential PET-MAD, 64 runs (162 atoms): 2,162 to 5,181 s each on 4 vCPUs (AMD EPYC, Intel Xeon).", "r²SCAN relaxation, 127 runs (162 atoms): 99 to 544 s each on 16 vCPUs (AMD EPYC, Intel Xeon).", "HSE06 single point, 4 runs (162 atoms): 390 to 727 s each on 16 vCPUs (AMD EPYC, Intel Xeon)."]}